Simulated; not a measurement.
{"formula": "BiFeIrO6", "space_group": "P-31c", "property": "band gap", "method": {"name": "HSE06, without phonons or spin–orbit coupling", "program": "dft", "known_error": "In our tests HSE06 and r²SCAN disagreed on which magnets are half-metals, as on Co₂MnSi and Co₂FeSi, and we have no test of one spin's gap against measurement."}, "notes": ["HSE06 exaggerates a metal's splitting of the spins, and can make a half-metal of one that really has no such gap, or no moments.", "The calculation keeps the crystal's symmetry, so it could miss a gap that needs orbitals or charges to order, or atoms to pair.", "Spin–orbit coupling, which is left out, can open a gap in a partly filled 4d or 5d shell.", "An atomic sphere holds only a third to three quarters of a 4d or 5d ion's spin.", "The remaining notes are on the crystal's structure and ground state.", "The magnetic orders were compared without spin–orbit coupling, which is strong on Ir, and can change which is lowest.", "r²SCAN+U can choose the wrong magnetic order, or give one to a crystal that really has none."], "caution": "The crystal's structure or ground state is in some doubt; see the notes after the results.", "structure": {"cell": {"a": 5.345, "c": 8.453}, "sites": [["Bi", "2c", "1/3", "2/3", 0.25], ["Fe", "2b", 0, 0, 0], ["Ir", "2d", "2/3", "1/3", 0.25], ["O", "12i", 0.0318, 0.3501, 0.6242]], "relaxed_in": "r²SCAN+U (U = 2.5 eV on Fe)", "starting_structure": "a calculated one from the Alexandria database"}, "values": {"band_gap_eV": 0.0, "gap_of_one_spin_eV": 1.12, "sizes_of_the_largest_moments_within_atomic_spheres_μB": {"Fe": 4.09, "Ir": 0.51, "O": 0.13}}, "ground_state": {"method": "r²SCAN+U", "program": "dft", "energy_above_hull_meV_per_atom": 122, "band_gap_eV": 0.0, "band_gap_with_spin_orbit_eV": 0.0, "magnetic_order": "ferrimagnetic", "kind_of_order_is_decided_in_this_method": false}, "notes_on_the_results": {"notes": ["The valence and conduction bands overlap, by at least 0.21 eV.", "It is a half-metal in HSE06: the majority spin has a gap of 1.12 eV, with the Fermi level about 0.4 eV above the gap's lower edge.", "In r²SCAN+U it is a half-metal too.", "The remaining notes are on the crystal's structure and ground state.", "The magnetic order is undecided, since the lowest states are too close to rank with confidence.", "The Ir ions lie on a symmetry axis and, by a rough count from the net moment, may have their d level partly filled. Uniform strains that split it led to no clearly lower state, but no run started from a Jahn–Teller distortion that alternates from ion to ion. So r²SCAN+U could have missed a gap that needs such a distortion, or an order of the orbitals or charges.", "The crystal comes out as a metal with its U, which suits insulators: a U favours moments, and an order of charges or orbitals that would open a gap can be missed.", "Spin–orbit coupling takes the ground state's density of states at the Fermi level from 0.25 to 0.36 per eV per atom."]}, "run_times": {"this_property": ["HSE06 single point with band energies, 2 runs (18 atoms, 81 k-points, bands at 8 k-points, spin-polarised): 96 s to 1.7 min each on 16 vCPUs (AMD EPYC).", "PBEsol+U single point, 5 runs (18 atoms, 18 k-points, spin-polarised): 5 to 11 s each on 4 vCPUs (AMD EPYC), summing to 40 s.", "PBEsol+U search for the lowest filling of the orbitals (18 atoms, 18 k-points, spin-polarised, light settings): 25 s on 4 vCPUs (AMD EPYC).", "Together these used 57 vCPU-minutes."]}}